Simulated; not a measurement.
{"reaction": "W(CO)5(thf) → W(CO)5 + THF", "what": "Loss of thf from pentacarbonyl(tetrahydrofuran)tungsten as a neutral molecule, in the gas", "ligands": {"CO": "carbonyl", "thf": "tetrahydrofuran"}, "about": "Each species is calculated as one uncharged molecule in vacuum, in its lowest form found, whatever its form in a real solid, liquid or vapour. Molecules are chosen to fill series, and some have never been made.", "series": ["Loss of thf from M(CO)5(thf) as a neutral molecule, in the gas", "Loss of L from W(CO)5L as a neutral molecule, in the gas"], "method": {"program": "The DFT code, in Gaussian basis sets, with all electrons and scalar relativity (X2C).", "structures": "Shapes, conformers and spins were searched with the learned potential OrbMol-v2. The lowest few of each spin were then relaxed in PBE0-D3(BJ), which also gave the harmonic vibrations. That used x2c-TZVPPall on C and H, and the energies' basis on other atoms.", "energies": "Single points on those structures, each with a search for lower electronic states, in x2c-TZVPPall (quadruple zeta from K on) with added diffuse functions, and with no counterpoise correction. Open shells are unrestricted, and so is a singlet where that lowers it. Each species has the spin that is lowest in ωB97M-V, which is the main method. ωB97M(2) is a double hybrid. Its second-order term can fail badly for a partly filled d shell, above all in the first row.", "CCSD(T)": "On restricted Hartree–Fock orbitals, in x2c-TZVPPall, plus MP2's change on going to x2c-QZVPPall with added diffuse functions. Hf to Hg instead have cc-pwCVTZ-PP and cc-pwCVQZ-PP, with core potentials. The valence is correlated, with any shells just under it, and the rest is frozen. It isn't extrapolated to a complete basis.", "thermal_terms": "An ideal gas at 1 bar, of rigid rotors with PBE0-D3(BJ)'s unscaled harmonic vibrations. The entropy of modes under about 100 cm⁻¹ is damped by Grimme's formula. Only one conformer counts, so entropies and free energies of floppy molecules are rough. All the methods share these terms, and the spin–orbit shift.", "charges_and_bond_orders": "Intrinsic charges and spin populations come from the DFT code's own form of intrinsic atomic orbitals, and bond orders are Wiberg–Mayer indices in similar orbitals.", "spin_orbit_coupling": "Its shift is that of self-consistent two-component PBE0, in a triple-zeta basis with spin–orbit core potentials on heavy atoms. A light degenerate radical has its first-order lowering instead, and a free F, Cl or Br atom has its hydride's shift plus that lowering (an atom's from the DFT code's built-in PBE atom)."}, "check_against_measurements": "On 25 measured binding enthalpies of neutral ligands (mostly CO on transition metals, and amines and ethers on group 13), ωB97M-V is off by a mean of 13 kJ/mol (12%), and misses the marks that were set beforehand. Its changes between like molecules are 52% off, and 23 of the 27 clear ones have the right sign. The other methods' mean errors are PBE0-D3(BJ) 14% (a miss), r²SCAN-D4 17% (a miss), ωB97M(2) 27% (a miss), CCSD(T) 9.9% on 18. CCSD(T)'s leaves out 2 cases with a free Cu atom or opposed spins, withheld by a rule made after this check showed that such values can be far off.", "check_of_the_search": "Of 139 random reactions that were searched again, with 2.5 times the effort and other random starts, 0 of 263 species and 2 of 32 saddles came out over 4 kJ/mol lower. The largest fall in a barrier was 41 kJ/mol (13%). The reaction enthalpies moved by a mean of 0.1 kJ/mol (0.04%). That leaves out 1 whose repeat hadn't ended.", "products_less_reactants": {"enthalpy_at_298_K_kJ_per_mol": {"ωB97M-V": 118.9, "PBE0-D3(BJ)": 117.4, "r²SCAN-D4": 121.0, "ωB97M(2)": 129.0, "CCSD(T)": 124.7}, "agreement": "The 5 values agree on its sign. They span 12 kJ/mol, or 10% of ωB97M-V's.", "its_parts_kJ_per_mol": {"ωB97M-V electronic energy": 126.8, "spin–orbit shift": -0.9, "PBE0-D3(BJ) zero-point energy": -5.3, "heating to 298 K": -1.6}, "PBE0-D3(BJ)_entropy_at_298_K_J_per_mol_K": 164, "ωB97M-V_Gibbs_energy_at_1_bar_kJ_per_mol": {"298 K": 70, "500 K": 34, "700 K": -1}, "D3(BJ)_dispersion's_part_of_PBE0's_value_kJ_per_mol": 21.9}, "the_broken_bond_in_PBE0-D3(BJ)": {"ligand": "thf", "distances_Å": {"W–O": 2.266}, "bond_order": 0.23, "relaxed_force_constant_N_per_m": 111, "ligand's_intrinsic_charge_e": 0.17, "ligand's_Bader_charge_e": 0.05, "electronic_energy_to_part_the_unrelaxed_fragments_kJ_per_mol": 129, "their_relaxation_afterwards_kJ_per_mol": {"the rest": -2, "the ligand": -2}}, "ceilings_on_the_rate": {"method": "A rough ceiling, as no path was searched: the equilibrium constant, times the rate at which the two products would rejoin if every collision of hard spheres 5 Å across did so, and at most kT/h. A barrier to rejoining, a change of spin or the need to line up makes the real rate lower, perhaps by powers of ten. It's the forward rate alone, in the high-pressure limit, so a small molecule at a reactor's pressure can be far slower, and a surface far faster. The rates aren't checked against measurements, and an error of 10 kJ/mol changes one 8-fold at 300 °C. The methods share their entropies, whose error can be tenfold too, and isn't in the spread.", "200 °C": {"log10_of_the_rate_per_s": {"ωB97M-V": 5.4, "PBE0-D3(BJ)": 5.6, "r²SCAN-D4": 5.2, "ωB97M(2)": 4.3, "CCSD(T)": 4.7}, "spread_across_methods_in_powers_of_ten": 1.3, "in_ωB97M-V": {"set_by": "the products' parting", "ΔH_kJ_per_mol": 116, "log10_of_the_prefactor_of_exp(−ΔH/RT)_per_s": 18.2}}, "300 °C": {"log10_of_the_rate_per_s": {"ωB97M-V": 7.7, "PBE0-D3(BJ)": 7.9, "r²SCAN-D4": 7.5, "ωB97M(2)": 6.8, "CCSD(T)": 7.2}, "spread_across_methods_in_powers_of_ten": 1.1, "in_ωB97M-V": {"set_by": "the products' parting", "ΔH_kJ_per_mol": 115, "log10_of_the_prefactor_of_exp(−ΔH/RT)_per_s": 18.2}}, "400 °C": {"log10_of_the_rate_per_s": {"ωB97M-V": 9.3, "PBE0-D3(BJ)": 9.5, "r²SCAN-D4": 9.2, "ωB97M(2)": 8.6, "CCSD(T)": 8.9}, "spread_across_methods_in_powers_of_ten": 0.9, "in_ωB97M-V": {"set_by": "the products' parting", "ΔH_kJ_per_mol": 113, "log10_of_the_prefactor_of_exp(−ΔH/RT)_per_s": 18.1}}}, "species": [{"species": "W(CO)5(thf)", "name": "pentacarbonyl(tetrahydrofuran)tungsten", "formula": "C9H8O6W", "spin": "singlet", "spins_tried": ["singlet", "triplet", "quintet"], "starts_relaxed": {"by the learned potential": 36, "by DFT, until clearly higher": 6}, "in_PBE0-D3(BJ)": {"bonds_to_the_centre": [{"ligand": "CO", "count": 1, "distances_Å": {"W–C": 1.96}, "bond_order": 1.12, "relaxed_force_constant_N_per_m": 354, "ligand's_intrinsic_charge_e": -0.1}, {"ligand": "CO", "count": 4, "distances_Å": {"W–C": 2.036}, "bond_order": 0.86, "relaxed_force_constant_N_per_m": 238, "ligand's_intrinsic_charge_e": -0.08}, {"ligand": "thf", "count": 1, "distances_Å": {"W–O": 2.266}, "bond_order": 0.23, "relaxed_force_constant_N_per_m": 111, "ligand's_intrinsic_charge_e": 0.17}], "angles_degrees": {"C–W–C": [88, 90, 176, 177], "C–W–O": [92, 180]}, "centre's_charge_e": {"intrinsic": 0.26, "Bader": 1.57}, "dipole_moment_D": 7.73, "highest_filled_level_eV": -6.05, "orbital_gap_eV": 4.1, "zero_point_energy_kJ_per_mol": 422.2, "entropy_at_298_K_J_per_mol_K": 577, "strongest_harmonic_infrared_bands_[cm⁻¹,km/mol]": [[389, 106], [936, 125], [2030, 1095], [2043, 4736], [2174, 83]], "atoms_Å": "W 0.000 0.000 0.000; C 1.929 0.317 0.131; O 3.062 0.504 0.207; C -0.079 1.487 -1.389; O -0.052 2.328 -2.162; C 0.219 -1.462 1.400; O 0.412 -2.266 2.189; C -0.263 1.370 1.484; O -0.343 2.146 2.319; C 0.383 -1.352 -1.475; O 0.663 -2.096 -2.296; C -4.309 -1.436 0.000; C -4.518 -0.013 -0.505; C -3.229 0.664 -0.089; O -2.231 -0.366 -0.156; C -2.838 -1.663 -0.278; H -4.939 -2.168 -0.503; H -4.506 -1.494 1.072; H -4.619 -0.003 -1.592; H -5.394 0.471 -0.076; H -2.919 1.474 -0.748; H -3.269 1.037 0.938; H -2.657 -2.029 -1.292; H -2.350 -2.331 0.432"}}, {"species": "W(CO)5", "name": "pentacarbonyltungsten", "formula": "C5O5W", "spin": "singlet", "spins_tried": ["singlet", "triplet", "quintet"], "starts_relaxed": {"by the learned potential": 42, "by DFT, until clearly higher": 4}, "in_PBE0-D3(BJ)": {"bonds_to_the_centre": [{"ligand": "CO", "count": 4, "distances_Å": {"W–C": 2.04}, "bond_order": 0.85, "relaxed_force_constant_N_per_m": 238, "ligand's_intrinsic_charge_e": -0.05}, {"ligand": "CO", "count": 1, "distances_Å": {"W–C": 1.928}, "bond_order": 1.28, "relaxed_force_constant_N_per_m": 385, "ligand's_intrinsic_charge_e": -0.04}], "angles_degrees": {"C–W–C": [89, 90, 178, 179]}, "centre's_charge_e": {"intrinsic": 0.23, "Bader": 1.46}, "dipole_moment_D": 2.82, "highest_filled_level_eV": -6.98, "orbital_gap_eV": 3.47, "zero_point_energy_kJ_per_mol": 109.6, "entropy_at_298_K_J_per_mol_K": 443, "strongest_harmonic_infrared_bands_[cm⁻¹,km/mol]": [[397, 120], [589, 36], [621, 58], [2041, 1027], [2072, 4832]], "atoms_Å": "W 0.000 0.000 0.000; C 0.939 -1.096 -1.442; O 1.513 -1.698 -2.220; C -0.891 1.103 1.466; O -1.339 1.726 2.309; C 1.702 0.277 0.862; O 2.717 0.443 1.375; C -0.261 -1.689 1.114; O -0.358 -2.623 1.759; C 0.305 1.697 -1.091; O 0.524 2.650 -1.675"}}, {"species": "THF", "name": "tetrahydrofuran", "formula": "C4H8O", "smiles": "C1CCOC1", "spin": "singlet"}], "run_times": ["search over shapes, conformers and spins, with the learned potential OrbMol-v2, 3 runs (11 to 24 atoms): 16 to 252 s each on 4 vCPUs (AMD EPYC).", "PBE0-D3(BJ) relaxations and vibrations, in the DFT code (24 atoms): 3,127 s on 16 vCPUs (AMD EPYC).", "single points in four functionals, with PBE0's charges and bond orders, in the DFT code (24 atoms): 275 s on 16 vCPUs (AMD EPYC).", "PBE0-D3(BJ) relaxations and vibrations, in the DFT code (11 atoms): 1,379 s on 8 vCPUs (AMD EPYC).", "single points in four functionals, with PBE0's charges and bond orders, in the DFT code (11 atoms): 186 s on 8 vCPUs (AMD EPYC).", "PBE0-D3(BJ) relaxations and vibrations, in the DFT code (13 atoms): 22 s on 4 vCPUs (AMD EPYC).", "single points in four functionals, with PBE0's charges and bond orders, in the DFT code (13 atoms): 46 s on 4 vCPUs (AMD EPYC).", "PBE0 single points without and with spin–orbit coupling, in the DFT code, 2 runs (11 to 24 atoms): 8 to 86 s each on 8 vCPUs (AMD EPYC).", "CCSD(T) in a triple-zeta basis, and MP2 in a quadruple-zeta one, in the DFT code (24 atoms): 101 s on one H200.", "CCSD(T) in a triple-zeta basis, and MP2 in a quadruple-zeta one, in the DFT code, 2 runs (11 to 13 atoms): 18 to 418 s each on 16 vCPUs (AMD EPYC).", "PBE0 single points without and with spin–orbit coupling, in the DFT code (13 atoms): 5 s on 4 vCPUs (AMD EPYC).", "PBE0-D3(BJ) single points of the two unrelaxed fragments, in the DFT code (11 atoms): 21 s on 8 vCPUs (AMD EPYC)."]}